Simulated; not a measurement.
{"material": "amorphous SiO₂/largely crystalline HfO₂ with an oxide layer of 75% Zr and 25% Ca", "family": "dipole layers between amorphous silica and largely crystalline hafnia", "design": {"dopant": "Zr", "codopant": "Ca", "share": 25}, "added_cations_1e14_per_cm2": {"Ca": 1.81, "Zr": 5.44}, "method": "Learned potentials made this structure. NEP89 quenched the two films, and PET-MAD relaxed them, and then, with every mass set to 25 u, melted the middle of the stack at 5000 K, held it at 3200 K for 4.5 ps, cooled it to 1400 K in 9 ps and then to 100 K, and relaxed it. r²SCAN at 500 eV (PAW, Γ point, dipole correction) then relaxed it for up to 12 steps, towards 0.12 eV/Å. Atoms tagged 0 stayed where the potentials put them, and those tagged 2 moved as one body. The undoped stacks' and crystalline oxides' values were calculated beforehand in the DFT code, with the same PAW files. A threshold shift is the vacuum step of a blank, which is the same stack with a layer of HfO₂, less this stack's.", "check_against_measurements": "This method missed its check: for six elements, differences between mean shifts were 0.32 V off, where 0.25 was allowed and predicting no change gives 0.44. That supports a large change's direction, and not its size. The other quantities are unchecked. No measured shift was compared for Ca. No measured shift was compared for Zr.", "limits": "There is no silicon channel, gate metal or fixed charge, and the layer was put at the interface by hand. The potentials have no explicit long-range electrostatics. PET-MAD's energies favour large dipoles more than r²SCAN's do, so it probably exaggerates differences between layers. The slab's free faces can set its gap. The melt's height is fixed by an assumed volume for each oxide, which the added thickness mostly repeats.", "note": "This is one small glass. Its step scatters from glass to glass by 0.6 to 1.2 V, depending on the layer, so only the mean of many is a prediction. A state's shares are as the DFT code divides it among the atoms, and another division would give other shares.", "zero_of_the_shifts": "The blank only adds HfO₂ to HfO₂, which should shift nothing, yet its vacuum step lies 0.26 ± 0.05 V from that of the stack with no layer, for an unknown cause. So the zero of these shifts is unsure by about that much, and those from the blank were mostly more negative than the measured ones.", "threshold_shift_of_all_cells_V": {"mean": -0.308, "standard_error": 0.065, "cells": 126, "mean_from_the_stack_with_no_layer": -0.053}, "r2SCAN": {"vacuum_step_hafnia_less_silica_eV": -0.787, "slab_gap_eV": 3.983, "highest_filled_state_shares": {"Si": 0.0, "O": 0.95, "Hf": 0.05, "Zr": 0.0, "Ca": 0.0}, "lowest_empty_state_shares": {"Si": 0.03, "O": 0.37, "Hf": 0.05, "Zr": 0.55, "Ca": 0.0}, "threshold_shift_V": -0.586, "largest_force_left_eV_per_angstrom": 0.117, "dopants": {"Ca": {"effective_coordination_number": 5.19, "oxygen_bond_angstrom": 2.351, "share_of_its_oxygens_on_Si": 0.75, "share_of_its_oxygens_on_Hf": 0.42}, "Zr": {"effective_coordination_number": 4.86, "oxygen_bond_angstrom": 2.049, "share_of_its_oxygens_on_Si": 0.46, "share_of_its_oxygens_on_Hf": 0.61}}, "Si_O_Si_bridges": 39, "oxygens_on_one_Si": 18, "O_O_bonds": 0}, "structure_from_the_learned_potentials": {"cell_angstrom": [10.5, 10.5, 29.0], "elements": "Si Si Si O Si O Si O O O O Si Si Si Si O O Si O Si Si O O Si O Si O O Si O O Si O Si O Si Si O Si Si Si O O O O O O O O Si O O O O Si O O O O O O O O O O O O O O O O O O Hf Hf O O O O O O O O O Hf O O O O O O O O Hf O O O Hf O Hf O O Hf O Hf Hf Hf O O O Hf O O Hf Hf O O Hf O O Hf Hf O O O Hf Hf O O Hf Hf O Hf O O O O Hf Hf O O Hf O O Zr O O O O O Zr O O Zr O Ca O Ca O O O O Zr O Zr Zr", "tags": "1011110001110111010111011010011010000100011100000101010010010000010101112111121121112221222121112212112211222222221122221121211112112121121212211111111111111111111111", "positions_angstrom": [[2.182, 6.228, 11.32], [4.583, 10.281, 6.191], [1.487, 3.466, 11.673], [8.611, 1.941, 12.274], [4.982, 4.66, 16.11], [8.459, 3.678, 10.158], [7.96, 3.932, 8.577], [3.571, 0.845, 5.433], [2.392, 4.998, 7.695], [4.461, 9.935, 14.239], [5.859, 6.785, 9.755], [10.246, 7.871, 12.125], [2.43, 1.911, 5.95], [2.921, 9.545, 13.916], [4.522, 2.806, 10.654], [3.162, 0.487, 9.957], [4.439, 0.126, 7.794], [9.176, 2.392, 10.846], [9.932, 1.533, 7.449], [6.175, 2.212, 15.453], [8.135, 0.896, 13.437], [2.919, 3.039, 11.006], [4.771, 2.489, 8.972], [4.023, 0.04, 11.342], [5.379, 4.085, 11.092], [3.667, 1.329, 8.596], [3.053, 6.361, 9.902], [2.744, 3.464, 5.522], [8.448, 7.494, 6.748], [9.331, 6.73, 12.753], [2.723, 10.181, 12.352], [3.612, 7.319, 6.478], [1.314, 7.479, 11.807], [7.721, 10.218, 6.009], [0.664, 5.128, 5.829], [2.115, 6.365, 8.527], [6.062, 6.389, 8.217], [7.176, 2.318, 16.718], [2.249, 4.91, 6.07], [8.604, 1.15, 8.303], [9.87, 1.815, 5.846], [0.324, 2.481, 11.013], [0.825, 9.402, 9.059], [9.664, 8.296, 10.659], [9.361, 3.34, 5.508], [0.924, 1.578, 5.381], [7.606, 2.42, 8.118], [9.434, 7.773, 8.026], [8.337, 8.736, 5.707], [10.442, 8.108, 9.203], [4.711, 6.505, 7.356], [4.885, 1.44, 11.505], [7.852, 10.403, 7.622], [10.461, 9.204, 13.036], [9.651, 4.77, 6.252], [9.295, 4.494, 7.824], [0.696, 6.634, 9.217], [6.132, 10.405, 5.664], [3.072, 6.178, 5.422], [1.116, 5.487, 16.172], [4.128, 8.732, 5.892], [7.008, 7.414, 7.442], [8.808, 6.131, 5.917], [6.715, 4.896, 8.206], [2.352, 7.602, 7.488], [6.316, 6.89, 12.89], [8.712, 0.802, 5.266], [4.974, 9.266, 11.556], [2.51, 1.845, 7.577], [9.036, 1.061, 9.874], [1.87, 10.412, 14.837], [6.892, 1.655, 14.138], [8.662, 1.818, 23.661], [3.148, 7.382, 19.676], [0.418, 8.882, 18.349], [4.623, 1.741, 19.904], [0.843, 2.495, 16.264], [8.631, 3.568, 21.706], [1.333, 3.449, 13.267], [5.101, 1.251, 16.169], [0.977, 8.804, 23.734], [4.439, 8.813, 20.095], [8.578, 4.872, 14.959], [1.505, 6.977, 18.436], [4.786, 5.306, 22.19], [8.665, 8.81, 23.67], [8.629, 0.057, 21.714], [5.599, 3.654, 15.025], [5.906, 3.559, 21.894], [3.416, 1.81, 23.672], [8.634, 7.068, 21.705], [6.05, 5.85, 16.379], [0.661, 7.062, 21.905], [3.48, 3.433, 19.446], [3.537, 5.162, 15.54], [3.245, 2.355, 14.959], [3.417, 8.801, 23.661], [7.375, 7.059, 23.287], [2.093, 1.928, 20.043], [10.042, 5.314, 22.192], [7.261, 5.193, 19.47], [7.125, 2.112, 19.374], [7.37, 3.564, 23.287], [3.382, 7.04, 21.712], [8.491, 6.976, 19.675], [3.046, 0.164, 19.637], [10.042, 8.809, 22.203], [3.376, 0.063, 21.716], [3.377, 3.55, 21.707], [3.415, 5.297, 23.667], [10.042, 1.812, 22.199], [0.975, 1.812, 23.729], [0.972, 5.312, 23.724], [7.373, 0.061, 23.295], [10.415, 9.55, 15.105], [9.819, 5.419, 19.987], [0.654, 3.562, 21.908], [2.126, 0.057, 23.304], [6.226, 8.807, 23.718], [0.655, 0.059, 21.921], [0.812, 2.279, 18.479], [8.449, 3.417, 19.632], [6.221, 5.31, 23.716], [2.924, 2.437, 17.733], [8.662, 5.318, 23.657], [0.232, 5.43, 18.033], [5.958, 1.114, 18.112], [9.634, 3.661, 17.924], [6.955, 7.597, 18.487], [2.125, 7.053, 23.297], [7.873, 8.565, 16.88], [4.077, 10.496, 17.94], [4.785, 1.811, 22.196], [1.894, 8.983, 19.824], [6.223, 1.816, 23.72], [9.946, 2.053, 19.975], [9.694, 8.614, 19.968], [4.793, 8.805, 22.194], [1.948, 3.723, 15.123], [5.901, 0.06, 21.91], [1.373, 0.291, 18.084], [2.126, 3.558, 23.295], [5.907, 7.056, 21.896], [4.311, 5.422, 19.952], [2.531, 7.014, 16.234], [1.187, 4.962, 11.195], [3.964, 7.094, 17.77], [7.564, 9.997, 12.892], [1.627, 4.236, 18.898], [9.535, 9.776, 17.016], [5.713, 5.97, 18.398], [9.3, 0.74, 14.554], [9.43, 7.107, 17.837], [8.08, 6.526, 14.29], [6.956, 10.069, 17.678], [0.82, 10.492, 10.869], [4.829, 4.13, 17.694], [9.125, 2.885, 15.772], [9.232, 7.938, 15.229], [3.428, 5.999, 12.319], [1.202, 8.5, 16.437], [2.808, 7.991, 14.407], [5.989, 8.931, 13.41], [6.772, 8.263, 15.184], [5.202, 6.037, 11.431], [3.024, 0.988, 16.388]]}, "structure_after_r2SCAN": {"cell_angstrom": [10.5, 10.5, 29.0], "elements": "Si Si Si O Si O Si O O O O Si Si Si Si O O Si O Si Si O O Si O Si O O Si O O Si O Si O Si Si O Si Si Si O O O O O O O O Si O O O O Si O O O O O O O O O O O O O O O O O O Hf Hf O O O O O O O O O Hf O O O O O O O O Hf O O O Hf O Hf O O Hf O Hf Hf Hf O O O Hf O O Hf Hf O O Hf O O Hf Hf O O O Hf Hf O O Hf Hf O Hf O O O O Hf Hf O O Hf O O Zr O O O O O Zr O O Zr O Ca O Ca O O O O Zr O Zr Zr", "tags": "1011110001110111010111011010011010000100011100000101010010010000010101112111121121112221222121112212112211222222221122221121211112112121121212211111111111111111111111", "positions_angstrom": [[2.212, 6.316, 11.291], [4.583, 10.281, 6.191], [1.502, 3.564, 11.613], [8.664, 2.128, 12.227], [5.011, 5.013, 15.948], [8.47, 3.745, 10.137], [7.96, 3.932, 8.577], [3.571, 0.845, 5.433], [2.392, 4.998, 7.695], [4.515, 10.207, 14.117], [5.878, 6.801, 9.757], [10.301, 8.014, 12.092], [2.43, 1.911, 5.95], [2.964, 9.818, 13.864], [4.535, 2.871, 10.632], [3.143, 0.521, 9.933], [4.439, 0.126, 7.794], [9.23, 2.476, 10.791], [9.932, 1.533, 7.449], [6.161, 2.57, 15.292], [8.117, 1.116, 13.368], [2.937, 3.117, 10.982], [4.771, 2.489, 8.972], [4.026, 0.121, 11.301], [5.405, 4.148, 11.056], [3.667, 1.329, 8.596], [3.079, 6.417, 9.875], [2.744, 3.464, 5.522], [8.448, 7.494, 6.748], [9.365, 6.919, 12.763], [2.716, 10.343, 12.291], [3.612, 7.319, 6.478], [1.36, 7.577, 11.783], [7.721, 10.218, 6.009], [0.664, 5.128, 5.829], [2.115, 6.365, 8.527], [6.062, 6.389, 8.217], [7.149, 2.729, 16.564], [2.249, 4.91, 6.07], [8.604, 1.15, 8.303], [9.87, 1.815, 5.846], [0.37, 2.566, 10.924], [0.831, 9.462, 8.963], [9.718, 8.402, 10.618], [9.361, 3.34, 5.508], [0.924, 1.578, 5.381], [7.606, 2.42, 8.118], [9.434, 7.773, 8.026], [8.337, 8.736, 5.707], [10.468, 8.164, 9.159], [4.711, 6.505, 7.356], [4.891, 1.506, 11.477], [7.852, 10.403, 7.622], [10.532, 9.39, 12.936], [9.651, 4.77, 6.252], [9.295, 4.494, 7.824], [0.709, 6.687, 9.214], [6.132, 10.405, 5.664], [3.072, 6.178, 5.422], [1.12, 5.858, 16.054], [4.128, 8.732, 5.892], [7.008, 7.414, 7.442], [8.808, 6.131, 5.917], [6.715, 4.896, 8.206], [2.352, 7.602, 7.488], [6.328, 7.039, 12.896], [8.712, 0.802, 5.266], [4.951, 9.329, 11.483], [2.51, 1.845, 7.577], [9.064, 1.111, 9.869], [1.931, 10.726, 14.749], [6.898, 1.946, 14.02], [8.676, 2.311, 23.514], [3.215, 7.842, 19.532], [0.459, 9.298, 18.232], [4.636, 2.214, 19.759], [0.868, 2.846, 16.146], [8.646, 4.061, 21.56], [1.286, 3.606, 13.194], [5.089, 1.623, 16.017], [0.992, 9.297, 23.588], [4.474, 9.294, 19.946], [8.638, 5.142, 14.95], [1.558, 7.372, 18.316], [4.801, 5.799, 22.044], [8.68, 9.303, 23.524], [8.644, 0.55, 21.568], [5.606, 4.015, 14.834], [5.921, 4.052, 21.748], [3.431, 2.303, 23.526], [8.649, 7.561, 21.559], [6.097, 6.199, 16.183], [0.676, 7.555, 21.759], [3.489, 3.889, 19.312], [3.545, 5.509, 15.444], [3.253, 2.749, 14.841], [3.432, 9.294, 23.514], [7.39, 7.552, 23.141], [2.108, 2.391, 19.916], [10.056, 5.807, 22.046], [7.286, 5.642, 19.321], [7.147, 2.562, 19.216], [7.385, 4.056, 23.14], [3.397, 7.532, 21.566], [8.501, 7.43, 19.544], [3.054, 0.618, 19.513], [10.056, 9.302, 22.057], [3.391, 0.556, 21.57], [3.392, 4.043, 21.561], [3.43, 5.79, 23.52], [10.057, 2.304, 22.053], [0.99, 2.305, 23.583], [0.987, 5.805, 23.578], [7.388, 0.554, 23.148], [10.46, 9.829, 14.989], [9.831, 5.883, 19.85], [0.669, 4.054, 21.762], [2.141, 0.55, 23.158], [6.241, 9.3, 23.572], [0.67, 0.552, 21.774], [0.824, 2.715, 18.368], [8.458, 3.869, 19.493], [6.236, 5.803, 23.57], [2.937, 2.879, 17.604], [8.677, 5.811, 23.511], [0.233, 5.854, 17.91], [5.967, 1.553, 17.972], [9.652, 4.081, 17.783], [6.967, 8.012, 18.324], [2.14, 7.546, 23.151], [7.901, 9.001, 16.77], [4.09, 10.936, 17.818], [4.8, 2.304, 22.05], [1.93, 9.415, 19.688], [6.238, 2.309, 23.573], [9.957, 2.519, 19.855], [9.701, 9.08, 19.814], [4.808, 9.298, 22.048], [1.933, 4.082, 15.004], [5.916, 0.553, 21.764], [1.399, 0.723, 17.967], [2.14, 4.05, 23.149], [5.922, 7.549, 21.75], [4.352, 5.89, 19.792], [2.557, 7.347, 16.16], [1.215, 5.059, 11.126], [4.026, 7.515, 17.624], [7.551, 10.227, 12.8], [1.638, 4.673, 18.757], [9.595, 10.172, 16.877], [5.751, 6.37, 18.211], [9.283, 0.968, 14.477], [9.46, 7.545, 17.724], [8.08, 6.776, 14.286], [6.998, 10.528, 17.528], [0.825, 10.562, 10.779], [4.883, 4.514, 17.543], [9.145, 3.139, 15.668], [9.232, 8.262, 15.14], [3.45, 6.066, 12.302], [1.237, 8.855, 16.33], [2.846, 8.268, 14.327], [6.0, 9.121, 13.326], [6.785, 8.593, 15.112], [5.251, 6.098, 11.461], [3.01, 1.4, 16.286]]}, "run_times": ["melt and quench of 2 cells with the learned potential PET-MAD, 64 runs (166 atoms): 1,982 to 6,646 s each on 4 vCPUs (AMD EPYC, Intel Xeon).", "r²SCAN relaxation, 126 runs (166 atoms): 110 to 870 s each on 16 vCPUs (AMD EPYC, Intel Xeon).", "HSE06 single point, 4 runs (166 atoms): 451 to 991 s each on 16 vCPUs (AMD EPYC, Intel Xeon)."]}